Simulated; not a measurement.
{"formula": "C17H10F5FeNO", "space_group": "P2_1", "property": "Mössbauer parameters", "of": {"nucleus": "57Fe"}, "method": {"name": "r²SCAN+rVV10", "program": "dft", "known_error": "In our tests its isomer shifts missed 37 measured ones by 0.07 mm/s on average, and its splittings were typically a quarter off, but far more in FeSi, FeP and FeSe and where d orbitals are nearly degenerate."}, "notes": ["The parameters are for atoms at rest. Velocities are for the γ ray of 14.41 keV. The splitting has the sign of eQVzz, for the excited level's tabulated quadrupole moment Q of +160 mb (Stone, IAEA, INDC(NDS)-0833, 2021).", "The isomer shift is against α-iron, at room temperature, from the density at the nucleus by a straight line that is fitted to the measured shifts of 37 sites."], "caution": "The crystal's structure or ground state is in some doubt; see the notes after the results.", "structure": {"cell": {"a": 5.988, "b": 9.833, "c": 11.564, "beta": 93.67}, "sites": [["N", "2a", 0.1455, 0.0011, 0.253], ["H", "2a", 0.0549, 0.0549, 0.6515], ["H", "2a", -0.0479, 0.3757, 0.1725], ["H", "2a", 0.1124, 0.586, 0.9086], ["H", "2a", 0.1301, 0.4079, 0.7649], ["H", "2a", 0.2625, 0.1209, 0.9773], ["H", "2a", 0.3468, 0.6786, 0.3703], ["H", "2a", 0.3938, 0.0736, 0.7893], ["H", "2a", 0.4261, 0.7602, -0.0029], ["H", "2a", 0.3573, 0.3873, 0.0864], ["H", "2a", 0.4454, 0.9424, 0.1807], ["Fe", "2a", 0.1565, 0.6287, 0.1472], ["C", "2a", 0.0693, 0.2861, 0.8832], ["C", "2a", 0.1096, 0.1789, 0.9643], ["C", "2a", 0.0905, 0.6596, 0.976], ["C", "2a", 0.0865, 0.534, 0.298], ["C", "2a", 0.1023, 0.1485, 0.4127], ["C", "2a", 0.09, 0.4388, 0.2051], ["C", "2a", 0.158, 0.8317, 0.1102], ["C", "2a", 0.1671, 0.2531, 0.4876], ["C", "2a", 0.2342, 0.1031, 0.3243], ["C", "2a", 0.2566, 0.7513, 0.0226], ["C", "2a", 0.2655, 0.931, 0.1848], ["C", "2a", 0.3, 0.5982, 0.31], ["C", "2a", 0.3062, 0.4443, 0.1599], ["C", "2a", 0.3719, 0.3164, 0.4775], ["C", "2a", 0.4366, 0.5433, 0.2246], ["C", "2a", 0.437, 0.1728, 0.3151], ["C", "2a", 0.4945, 0.7764, 0.6099], ["O", "2a", 0.2165, 0.34, 0.8125], ["F", "2a", 0.0947, 0.5891, 0.5741], ["F", "2a", 0.0329, 0.2939, 0.5683], ["F", "2a", 0.3008, 0.8398, 0.6224], ["F", "2a", 0.429, 0.6439, 0.7701], ["F", "2a", 0.44, 0.415, 0.5502]], "relaxed_in": "r²SCAN+rVV10", "starting_structure": "a measured one from the Crystallography Open Database"}, "values": {"sites": {"Fe": {"isomer_shift_mm_per_s": 0.41, "quadrupole_splitting_mm_per_s": 1.93, "Vzz_1e21_V_per_m2": 11.3, "asymmetry": 0.37, "Vzz_axis": "at 36° to its shortest bond (to C)"}}}, "ground_state": {"method": "r²SCAN+rVV10", "program": "dft", "energy_above_hull_meV_per_atom": 418, "magnetic_order": "none"}, "notes_on_the_results": {"notes": ["By Löwdin's projections, Fe's d orbitals hold 6.88 electrons, and dxy + dx²−y² − (dxz + dyz)/2 − dz² is +0.61, with z along the axis of Vzz. These counts move charge from anions to cations, so they compare only between sites with like neighbours, and to about 0.03 electron. A positive imbalance makes Vzz more positive, but uneven p orbitals, which aren't counted, often outweigh it.", "The remaining notes are on the crystal's structure and ground state.", "The crystal's relaxation moved far from the starting structure.", "Its volume ends 8% smaller than in the measured structure from which it began. The calculation leaves out thermal and zero-point expansion.", "In our tests on crystals of molecules, so narrow a gap in r²SCAN+rVV10 was typically 40 to 50% narrower than HSE06's."]}, "run_times": {"this_property": ["r²SCAN+rVV10 single point with electric field gradients (70 atoms, 60 k-points): 57 s on 16 vCPUs (Intel Xeon).", "r²SCAN+rVV10 single point (70 atoms, 60 k-points): 80 s on 16 vCPUs (Intel Xeon).", "Together these used 37 vCPU-minutes."]}}